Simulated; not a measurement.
{"formula": "Nb2P4O15", "space_group": "P2_1", "property": "second-order optical susceptibility", "method": {"name": "r²SCAN perturbation theory to third order, for the electrons at low frequency with the ions held", "program": "The DFT code, with our own scripts for the figures over directions", "known_error": "In our tests on 17 crystals with gaps over 1.5 eV in r²SCAN, a main entry was typically 15% from the one measured with infrared light and at worst 3 times it, in NaNO₂, and small entries were far rougher."}, "notes": ["The response has local fields but no excitons, and keeps r²SCAN's own gap, which is about 4.1 eV on its k-mesh, though a mesh can miss the band edges.", "d is half of χ⁽²⁾, in Voigt's notation with x along a, y along b and z normal to both. Symmetry, and Kleinman's at low frequency, gives the entries that aren't listed, and all change sign in the inverted crystal.", "A powder's d is Kurtz and Perry's root mean square over orientations, which ignores phase matching. The largest d is a size, without its sign.", "Miller's ratio is the powder's d over the cube of the mean linear susceptibility.", "The remaining notes are on the crystal's structure and ground state.", "In a wide-gap oxide of Ti, V, Nb, Ta, Mo or W, the gap in r²SCAN is typically 0 to 15% below the measured edge of absorption, by our tests."], "values": {"powder_d_pm_per_V": 0.48, "largest_d_with_pump_and_harmonic_polarised_alike_pm_per_V": 0.7, "light_polarised_for_that_d": "at θ = 48° from z and φ = 100° from x", "d_pm_per_V": {"d22": -0.54, "d23": -0.47, "d16": -0.22, "d14": 0.05}, "refractive_indices_for_light_polarised": {"at θ = 32° from z and φ = 0° from x": 1.671, "along b": 1.676, "at θ = 58° from z and φ = 180° from x": 1.711}, "miller_ratio_pm_per_V": 0.076}, "structure": {"cell": {"a": 8.435, "b": 6.649, "c": 10.951, "beta": 105.79}, "sites": [["Nb", "2a", 0.1961, 0, 0.4017], ["Nb", "2a", 0.2158, 0.9766, 0.8975], ["P", "2a", 0.1732, 0.6731, 0.1432], ["P", "2a", 0.1901, 0.2971, 0.6577], ["P", "2a", 0.413, 0.6149, 0.6113], ["P", "2a", 0.4163, 0.3512, 0.1456], ["O", "2a", 0.0153, 0.5566, 0.094], ["O", "2a", 0.0355, 0.4152, 0.5983], ["O", "2a", 0.1606, 0.2149, 0.3159], ["O", "2a", 0.1707, 0.809, 0.7769], ["O", "2a", 0.1735, 0.809, 0.2534], ["O", "2a", 0.1993, 0.2271, 0.7909], ["O", "2a", 0.2193, 0.1273, 0.5739], ["O", "2a", 0.2218, 0.7826, 0.0376], ["O", "2a", 0.2815, 0.7108, 0.5113], ["O", "2a", 0.3089, 0.1986, 0.0661], ["O", "2a", 0.319, 0.5193, 0.1975], ["O", "2a", 0.3451, 0.4425, 0.6823], ["O", "2a", 0.4463, 0.0215, 0.4294], ["O", "2a", 0.464, 0.957, 0.9143], ["O", "2a", 0.4818, 0.7692, 0.7213]], "relaxed_in": "r²SCAN", "starting_structure": "a calculated one from the Materials Project"}, "ground_state": {"method": "r²SCAN", "program": "dft", "energy_above_hull_meV_per_atom": 15, "magnetic_order": "none"}, "notes_on_the_results": {"notes": ["The remaining notes are on the crystal's structure and ground state.", "The crystal's relaxation began in space group P1 with 42 atoms in the primitive cell, and ended within 0.03 Å of the higher symmetry of space group P2_1."]}, "run_times": {"this_property": ["r²SCAN DFPT Raman tensors and χ⁽²⁾ with their ground state (42 atoms, 12 k-points, further k-points of its own for the field's response): 4.0 min on 16 vCPUs (AMD EPYC)."]}}